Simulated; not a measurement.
{"formula": "Y2Se2S", "space_group": "C2/m", "property": "Bader charges", "method": {"name": "r²SCAN+rVV10, with Bader's analysis of the density", "program": "our DFT code", "known_error": "In our tests on over 100 crystals, our DFT code's and VASP's mean charges of an element differed by 0.01 e in the median, and by about 0.3 e at most, in perchlorates, where our DFT code's match a calculation with all the electrons."}, "notes": ["Sites are numbered by element in the order of the structure's list, and are given only where an element's atoms differ by 0.05 e or more.", "A Bader charge is not an oxidation state: in a salt it's usually smaller, and in an alloy it also counts how the atoms share the space.", "Our own script averages the atoms' charges, and gives any maximum of the density on a bond between two like atoms of a non-metal or metalloid to those atoms.", "The remaining notes are on the crystal's structure and ground state.", "The gap in r²SCAN+rVV10 is typically 20 to 30% too narrow, by our tests."], "structure": {"cell": {"a": 12.86, "b": 5.709, "c": 8.277, "beta": 112.2}, "sites": [["Y", "4i", 0.0141, 0, 0.2811], ["Y", "4i", 0.3268, 0, 0.9033], ["Se", "4i", 0.1648, 0, 0.0754], ["Se", "4i", 0.4904, 0, 0.7583], ["S", "4i", 0.1523, 0, 0.6073]], "relaxed_in": "r²SCAN+rVV10", "starting_structure": "a calculated one from the Alexandria database"}, "values": {"mean_charges_e": {"Y": 1.98, "Se": -1.34, "S": -1.29}, "charges_of_unlike_sites_e": {"Se1": -1.37, "Se2": -1.3}, "mean_basin_volumes_Å3": {"Y": 15.1, "Se": 36.5, "S": 36.7}}, "ground_state": {"method": "r²SCAN+rVV10", "program": "our DFT code", "energy_above_hull_meV_per_atom": 73, "magnetic_order": "none"}, "notes_on_the_results": {"notes": ["The remaining notes are on the crystal's structure and ground state.", "The crystal lies 73 meV per atom above another structure of this formula, one built by analogy with a form of Sm₂Se₂S, in space group Cmcm."]}, "run_times": {"this_property": ["Our DFT code, r²SCAN+rVV10 single point with Bader charges (10 atoms, 180 k-points): 15 s on 16 vCPUs (AMD EPYC)."]}}